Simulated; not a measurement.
{"step": "N–H + H on an anion → bare N + H₂, in a cell of charge +1", "site": "a dangling bond on N, backed by three Ga", "place": "0.9 Å into the GaN from interface 2, the N face, (000-1), of GaN under Si₃N₄", "stack": "Si₃N₄ on the polar faces of GaN", "series": ["the step X–H + H on an anion → bare X + H₂, in a cell of charge +1 (X is the site's own atom), at the dangling bonds in a stack of Si₃N₄ on the polar faces of GaN", "X–H + H on an anion → bare X + H₂, in a cell of charge +1 (X is the site's own atom), at the dangling bond that H174 leaves in a stack of Si₃N₄ on the polar faces of Al₀.₂₅Ga₀.₇₅N, and in stacks of the same bonding, by the channel's share of Al"], "model": "The clean cell has 292 atoms and is 11.5 × 11.5 Å in the plane. It repeats 12 Å of GaN and 11 Å of amorphous Si₃N₄, with no vacuum. In the plane the GaN has r²SCAN's lattice constant (a = 3.184 Å). The film is one small network of about 3.0 g/cm³, which stands in for the glass. 10% of its atoms are H, which its band edges and permittivity leave out. Interface 1 has 13 Ga–N bonds to the film. Interface 2 has seven N–Si bonds to the film, with three threefold N atoms left unbonded to it. Both faces' bonding was chosen by counting electrons, to fill every bond and to offset the crystal's polarisation. In r²SCAN the highest filled level, which lies mostly on N in the film, is 0.4 eV over the channel's valence edge. The cell has one twofold N atom, five fourfold N atoms and one fivefold Si atom. The cell is one of 48 networks that were annealed by switching bonds under a model of springs, with 21 H atoms on chosen sorts of site. The learned potential PET-MAD relaxed the lowest, and r²SCAN chose among eight for a low energy, a clean gap, a small field in the channel and a usual density. The cell was aged until 47 anneals and pushes with PET-MAD proposed nothing that r²SCAN put 0.01 eV lower. r²SCAN then relaxed its atoms and its period. A real interface has many local structures, and this is only one.", "method": "Plane-wave PAW DFT in our DFT code, with waves that fade out about a cutoff of 510 eV and end at 561, the one k-point (¼, ¼, ¼) and 0.01 eV of Gaussian smearing. A model of springs sketched routes for this step, with its possible partners and the sides from which they meet. PET-MAD and another learned potential followed those, and proposed 4 routes. The meta-GGA r²SCAN took a single point at each one's top, and relaxed the ends of each, with all atoms free in a fixed lattice. It ran a climbing-image nudged elastic band of five inner images on 3 of them, and the one with about the lowest top is given, with a preference for the named bonds and for low ends. The values in the screened hybrid HSE06 and the double range-separated hybrid HISS are single points on r²SCAN's structures. A charge's periodic images are removed by this study's own solution of Komsa and Pasquarello's model for layered dielectrics. A band edge is the bulk's in the same functional, lined up by the potential in its layer. Every functional's start, top and end were solved with a search for lower electronic states. This is one step at one site of one model, and another mechanism can be lower. The energies have no vibrations, tunnelling or temperature.", "known_errors": "Against 10 measured activation energies of H₂'s reaction with dangling bonds and of the H's loss, with zero-point terms, HSE06 was 0.35 eV off on average (16% of their size). That missed our marks, but beat predicting no change between like cases. The others' mean misses were: HISS 0.36 eV (17%), r²SCAN 0.39 eV (18%). At the Si and Ge of a channel, its barriers counted from H₂ in the gas were on average 0.33 eV too low (21%), and its energies to free an H atom 0.48 eV too high (18%). Some of the measured barriers count from H₂ dissolved in the oxide, which could move that first error by 0.1 eV (6%) either way. Those are all in Si, SiGe, SiC or SiO₂, and no other material's, passivant's or step's energy was checked. This stack's HSE06 barrier for holes from amorphous Si₃N₄ into GaN, at its (0001) face, is 0.10 eV (23%) over the median of 4 laboratories' measurements, which span 1.6 eV. This stack's HSE06 barrier for holes from GaN into amorphous Si₃N₄, at its (000-1) face, is 0.51 eV (11% of the latter layer's calculated gap) under the median of 2 laboratories' measurements. At the nitride's K centre (a dangling bond on Si with three N behind it), HSE06 had the neutral's spin on that Si, as measured, at 6 of 6 sites, and the measured negative U at 2 of 6 sites (with no value at 1). The mean of its two levels was 1.22 eV too low (27% of the gap). This is no independent check. In 162 cases drawn at random, a wider search from another seed found a top over 0.1 eV lower in r²SCAN for 11, by up to 1.05 eV (65% of its barrier). In 124 cases, VASP's r²SCAN barrier on the same structures differed by 0.01 eV on average (0.9%). A site alone was relaxed once from the clean stack's structure, with no search for lower forms. ", "notes": ["In r²SCAN the program warned that an end may lie above its minimum, which would make the barrier from it too low.", "In r²SCAN the end lies under 0.03 eV below the top, and so is hardly a minimum.", "In r²SCAN the path from the end has to climb at least 1.14 eV out of a well past the top, which is more than its barrier. So no rate is given that way.", "In r²SCAN the path passes a well of at least 1.14 eV, so it is more than one step, and only one of its tops was climbed.", "In r²SCAN the path dips at least 1.14 eV under its start on that side of the top, so the barrier from that dip is higher.", "The hybrids' values are single points on r²SCAN's path.", "In HSE06 and r²SCAN the top has a hole in the stack's own bands, or on atoms further from the site. Its energy then may depend on this thin cell, so no barrier or reaction energy uses it.", "In HSE06 and r²SCAN the end has a hole in the stack's own bands, or on atoms further from the site. Its energy then may depend on this thin cell, so no barrier or reaction energy uses it.", "In HISS the top has spin or a change of bonds elsewhere in the stack. Its energy then depends on this thin cell, so no barrier or reaction energy uses it.", "In HISS the end has spin or a change of bonds elsewhere in the stack. Its energy then depends on this thin cell, so no barrier or reaction energy uses it."], "conventions": "The reaction energy is the end's less the start's. Each is this route's own local minimum, with the reactants or the products side by side, and their lowest form can lie well under it. Atoms keep their numbers in the clean stack, but for added ones and the site's own H, which follow those, and z runs across the layers. Each near atom is given in one periodic image, so a bond may cross the cell's edge. An IAO charge is an atom's charge in our DFT code's intrinsic atomic orbitals. This thin cell's gap is wider than the bulk's, so it can hold a carrier on atoms that it would leave in a thick layer.", "bonds_in_r²SCAN": {"broken": ["N13–H293", "N246–H294"], "formed": ["H293–H294"]}, "eV over the neutral dangling bond alone, H₂ in the gas and a hole at the valence edge of GaN": {"start": {"HSE06": -4.24, "HISS": -4.75, "r²SCAN": -3.43}}, "paths": {"r²SCAN": {"note": "These energies are of the electronic state that the band followed. With the atoms unmoved, the search for lower states lowered the top by 0.27 eV and the end by 0.27 eV. Only the start, top and end were searched.", "distance_along_it_angstrom": [0.0, 1.33, 2.77, 4.24, 5.58, 7.01, 7.61], "uncorrected_energy_eV": [0.0, -0.09, -1.14, -0.7, 3.01, 4.32, 4.31], "lengths_angstrom": {"N13–H293": [1.03, 2.04, 2.44, 2.43, 2.44, 2.91, 3.14], "N246–H294": [1.02, 1.07, 2.37, 2.34, 2.6, 3.09, 3.43], "H293–H294": [1.76, 2.2, 1.97, 1.75, 1.42, 0.75, 0.74]}}}, "hydrogen's_vibrations_in_r²SCAN": {"moving_atoms_with_all_others_held": ["H293", "H294"], "harmonic_modes_per_cm": {"start": [856, 1043, 1109, 1258, 3073, 3258], "top": ["150i", 384, 501, 747, 779, 4264], "end": [292, 337, 536, 672, 773, 4358]}, "zero_point_energy_to_add_eV": {"barrier": {"H": -0.243, "D": -0.172}, "reverse_barrier": {"H": -0.018, "D": -0.013}, "reaction_energy": {"H": -0.225, "D": -0.159}}}, "electrons_in_HSE06": {"gap of GaN, eV": 3.21, "start": {"iao_charges": {"H293": 0.29, "H294": 0.29, "N13": -0.84, "N246": -0.87}}, "top": {"iao_charges": {"H293": 0.03, "H294": -0.01, "N13": -0.62, "N246": -1.04}, "hirshfeld_spins": {"N13": 0.65, "N1": 0.3, "N261": 0.2, "N281": 0.12}}, "end": {"iao_charges": {"H293": 0.01, "H294": -0.01, "N13": -0.63, "N246": -1.04}, "hirshfeld_spins": {"N13": -0.63, "N1": 0.32, "N261": 0.19, "N281": 0.1}}}, "ends_in_r²SCAN": {"start": [{"atom": "H293", "bonds_angstrom": {"N13": 1.033}}, {"atom": "H294", "bonds_angstrom": {"N246": 1.023}}, {"atom": "N13", "bonds_angstrom": {"H293": 1.033, "Ga27": 1.947, "Ga26": 1.948, "Ga29": 1.961}, "bond_angles_degrees": [93.7, 107.2, 109.0, 112.4, 113.6, 119.4]}, {"atom": "N246", "bonds_angstrom": {"H294": 1.023, "Si209": 1.921, "Si219": 1.938, "Si230": 1.956}, "bond_angles_degrees": [92.8, 95.9, 98.2, 111.7, 116.5, 129.1]}], "end": [{"atom": "H293", "bonds_angstrom": {"H294": 0.741}}, {"atom": "H294", "bonds_angstrom": {"H293": 0.741}}, {"atom": "N13", "bonds_angstrom": {"Ga27": 1.872, "Ga26": 1.874, "Ga29": 1.877}, "bond_angles_degrees": [111.6, 114.3, 115.5]}, {"atom": "N246", "bonds_angstrom": {"Si219": 1.801, "Si209": 1.806, "Si230": 1.826}, "bond_angles_degrees": [112.8, 116.2, 130.8]}]}, "near_atoms_in_r²SCAN_angstrom": {"start": {"H294": [2.37, -0.99, 0.32], "H293": [1.02, 0.04, 0.82], "H163": [-1.84, 0.52, 0.77], "N13": [1.16, -0.25, 1.8], "H168": [-1.34, -1.29, -0.49], "N173": [1.31, 1.33, -0.71], "Si230": [1.77, 0.03, -1.65], "Ga27": [-0.17, 1.0, 2.48], "N11": [-1.89, 0.45, 1.79], "H161": [0.1, 2.67, 0.92], "N252": [0.61, -0.54, -2.82], "Si167": [-1.08, -2.69, -0.1], "Si204": [0.37, 2.69, -1.12], "N246": [2.67, -1.35, -0.59], "N263": [-1.35, 2.74, -0.63], "Ga26": [0.68, -2.05, 2.35], "N248": [0.5, -3.13, -0.87], "N14": [0.26, 2.78, 1.91], "N271": [-1.99, 0.51, -2.77], "Si219": [2.08, -3.15, -0.19], "Ga29": [2.99, 0.26, 2.3], "H162": [3.33, 2.0, 0.66], "N260": [3.04, 0.36, -2.72], "N10": [2.03, -3.22, 1.57], "Si209": [4.56, -1.15, -0.36], "N3": [4.36, -0.98, 1.44], "Ga28": [3.8, -2.76, 2.32], "N279": [4.01, -2.43, -2.92], "N254": [5.39, -2.59, -0.72]}, "top, those over 0.1 Å from the start": {"H294": [0.0, 0.0, 0.0], "H293": [-0.52, -0.19, -0.49], "H168": [-1.68, -1.42, -0.49], "N173": [1.54, 1.54, -0.79], "Si230": [1.87, 0.03, -1.51], "N252": [0.67, -0.5, -2.74], "Si204": [0.44, 2.78, -1.14], "Si219": [2.08, -2.98, -0.18], "Ga29": [2.93, 0.21, 2.21]}, "end, those over 0.1 Å from the start": {"H294": [-0.25, 0.32, -0.21], "H293": [-0.8, 0.02, -0.6], "H168": [-1.62, -1.41, -0.48], "N173": [1.52, 1.52, -0.77], "Si230": [1.87, 0.03, -1.51], "N252": [0.66, -0.5, -2.74], "Si204": [0.43, 2.78, -1.14], "Si219": [2.09, -2.98, -0.18], "Ga29": [2.92, 0.21, 2.2]}}, "other_routes_in_r²SCAN": ["Its end relaxed to quite another structure.", "Its top lies 1.99 eV under the given one's, and in it N173–H293 also forms and H293–H294 doesn't change as named.", "Its top lies 0.00 eV over the given one's."], "run_times": ["r²SCAN relaxation in our DFT code (292 atoms): 60 s on 16 vCPUs (AMD EPYC).", "r²SCAN single point with a search for lower states in our DFT code, 2 runs (291 to 292 atoms): 124 to 229 s each on 16 vCPUs (AMD EPYC).", "sketches of the reaction's routes from a model of springs: 3 s on 2 vCPUs (AMD EPYC).", "searches for saddles and their ends with a learned potential, and not DFT (293 atoms): 98 s on one shared H100.", "r²SCAN single point in our DFT code, 4 runs (293 atoms): 81 to 125 s each on 16 vCPUs (AMD EPYC 9755, Intel Xeon, Intel Xeon 6975P-C).", "r²SCAN relaxation of a reaction's end in our DFT code, 8 runs (291 to 293 atoms): 90 to 271 s each on 16 vCPUs (AMD EPYC, AMD EPYC 9755, Intel Xeon).", "search of the reaction's routes with the learned potential PET-MAD (293 atoms): 1,425 s on 16 vCPUs (AMD EPYC).", "r²SCAN relaxation of a reaction's end in our DFT code, 3 runs (293 atoms): 10 to 14 s each on one H100.", "r²SCAN elastic band in our DFT code, 3 runs (293 atoms): 52 to 111 s each on one H100.", "r²SCAN single point with a search for lower states in our DFT code, 5 runs (293 atoms): 21 to 56 s each on one H100.", "HSE06 single point with a search for lower states in our DFT code, 6 runs (291 to 293 atoms): 41 to 303 s each on one H100.", "HSE06 single point with a search for lower states in our DFT code (292 atoms): 977 s on 32 vCPUs (Intel Xeon).", "HISS single point with a search for lower states in our DFT code, 6 runs (291 to 293 atoms): 63 to 260 s each on one H100.", "HISS single point with a search for lower states in our DFT code (292 atoms): 1,128 s on 32 vCPUs (Intel Xeon).", "r²SCAN displacements of hydrogen in our DFT code, 3 runs (293 atoms): 649 to 714 s each on 16 vCPUs (AMD EPYC, Intel Xeon)."]}